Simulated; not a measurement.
{"formula": "NiS2", "space_group": "Pnnm", "property": "refractive index and optical absorption", "method": {"name": "r²SCAN by independent particles, moved to HSE06's gap, without excitons, local fields, phonons or spin–orbit coupling", "program": "dft", "known_error": "We have no test on magnets, and in our tests on 54 other crystals with direct gaps over 1.2 eV, it missed the refractive index measured below the gap by 3% on average."}, "notes": ["HSE06 can open a false gap in a magnetic chalcogenide, pnictide or intermetallic compound of V, Cr, Fe, Co or Ni that is really a metal, or make a real gap far too wide: in one of our tests three times the measured one.", "The onsets share the error of HSE06's gap. In our tests on 44 magnetic insulators of 3d metals, HSE06 missed the measured gap, mostly an edge of absorption, by 0.7 eV on average, and was usually too wide.", "The remaining notes are on the crystal's structure and ground state.", "r²SCAN's large moments can open a gap in a chalcogenide or pnictide of Fe, Co or Ni that is really a metal, as FeSe is, though a real gap may also be over twice as wide.", "r²SCAN can choose the wrong magnetic order, or give one to a crystal that really has none."], "caution": "Some of these results are doubtful; see the notes after them.", "structure": {"cell": {"a": 4.63, "b": 5.686, "c": 3.561}, "sites": [["Ni", "2a", 0, 0, 0], ["S", "4g", 0.1794, 0.3915, 0]], "relaxed_in": "r²SCAN", "starting_structure": "a calculated one from the Alexandria database"}, "values": {"refractive_index_at_long_wavelengths": 3.07, "electronic_permittivity": 9.43, "refractive_index_at_589_nm": 3.52, "refractive_index_at_589_nm_by_polarisation": {"along a": 3.77, "along b": 3.38, "along c": 3.41}, "birefringence_at_long_wavelengths": 0.407, "birefringence_at_589_nm": 0.401, "abbe_number": null, "onset_of_direct_absorption_at_1_per_μm_eV": 2.07, "onset_above_band_gap_eV": 0.25, "onset_of_direct_absorption_at_10_per_μm_eV": 2.84, "direct_absorption_at_589_nm_per_μm": 1.5, "efficiency_of_an_ideal_solar_cell_0.5_μm_thick_by_direct_absorption_percent": 16.4}, "ground_state": {"method": "r²SCAN", "program": "dft", "energy_above_hull_meV_per_atom": 8, "magnetic_order": "antiferromagnetic"}, "notes_on_the_results": {"notes": ["Every transition is moved up by 1.55 eV, which makes the least direct gap 2.06 eV, as in HSE06. The band gap in HSE06 is 1.83 eV, and without phonons nothing is absorbed between the two.", "The transition across r²SCAN's least direct gap is weak: its Kane energy 2|p|²/m is 0.07 eV, as a mean over polarisations (0.00 along a, 0.00 along b and 0.21 along c). The first transition at that point whose mean Kane energy is 1 eV or more lies 1.09 eV higher.", "Some polarisation reaches 1 per μm at 2.06 eV, and at 2.49 eV all of them do, a spread of 0.43 eV. By axis, it is first reached at 2.48 eV along a, 2.48 eV along b and 2.06 eV along c.", "Up to 9 eV, the mean ε₂, smoothed by 0.1 eV, has peaks of 19 at 3.4 eV and 8.9 at 4.9 eV.", "Light of 589 nm lies above the direct gap, so the index there is the real part of a complex one, which we haven't tested and which can change fast with the wavelength. The mean index rises by 0.4960 from 656 to 486 nm, for an Abbe number of 5.1, which doesn't count, since the crystal absorbs at or near those wavelengths.", "Sunlight (AM1.5G) offers 18.9 mA/cm² above the band gap of 1.83 eV, of which a film 500 nm thick on a mirror, with no reflection at its front, absorbs 11.8 by direct transitions. With only the radiative loss of a perfect absorber with that gap, a film's efficiency would be 16.4%. That is as uncertain as the absorption near the edge.", "The shift exceeds the gap that it corrects, so the strength of the absorption near the edge is uncertain. Where that absorption is strong, the index is uncertain too, even at long wavelengths. In a magnet one shift for all transitions is crude, and those within an ion's own shell, which colour many such crystals, are missing. Its magnetic order, with its orbitals, has less symmetry than the given structure, and so adds to any difference between polarisations. Domains, or warmth, would average that part out.", "The order of its spins splits polarisations that the given structure makes alike, so the spread of the onsets is unsure, and the birefringence may owe something to that order.", "The remaining notes are on the crystal's structure and ground state.", "The crystal lies 8 meV per atom above another structure of this formula, a measured one (COD 9008392) in space group Pa-3."]}, "run_times": {"this_property": ["HSE06 single point with band energies (12 atoms, 48 k-points, bands at 3 k-points, spin-polarised): 23 s on 16 vCPUs (AMD EPYC).", "r²SCAN single point with independent-particle optics (12 atoms, 192 k-points, 96-point k-mesh for the optics, 120 bands, k·p interpolation between the k-points, spin-polarised): 40 s on 16 vCPUs (AMD EPYC).", "r²SCAN single point with independent-particle optics (12 atoms, 192 k-points, 1 k-point for the optics, 37 empty bands, spin-polarised): 22 s on 16 vCPUs (AMD EPYC).", "Together these used 23 vCPU-minutes."]}}